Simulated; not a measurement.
{"formula": "Sr2CuTiS5", "space_group": "Cmc2_1", "property": "relaxed structure and formation energy", "method": {"name": "r²SCAN", "program": "dft", "known_error": "On compounds other than oxides and halides in our tests, it missed measured formation enthalpies by 0.06 eV per atom and volumes by 1.6% on average. Its competing phases and elements may have used any of our builds. Put on one zero, their energies agreed within 0.13 meV per atom in nine of ten, but about one magnetic run in fifty ended in another state."}, "notes": ["A learned potential took the relaxation's first steps, and DFT finished it. No distortion of lower symmetry was looked for, except any that an order of spins or orbitals brings, so the crystal may be unstable against one.", "The hull is built from a list of measured and predicted phases of these elements, in the same method. Most of those were relaxed by a learned potential and then loosely by DFT, which in a few left the potential's cell as it was.", "In our tests the cohesive energies of 22 transition metals missed by 0.4 eV per atom on average, and a compound carries its elements' errors in proportion.", "The states at the Fermi level are averaged over about 0.1 eV.", "A label such as Sr1 counts that element's sites, in the structure's order.", "Our list of phases has no other structure of this formula, so none was compared."], "values": {"formation_energy_eV_per_atom": -1.593, "energy_above_hull_meV_per_atom": 67, "cohesive_energy_eV_per_atom": 4.59, "band_gap_eV": 0.0, "states_at_fermi_level_per_eV_per_atom": 0.41, "unenhanced_sommerfeld_coefficient_mJ_per_K2_per_mol_of_atoms": 0.96, "density_g_per_cm3": 3.84, "volume_Å3_per_atom": 21.46, "magnetic_order": "none", "dimensions_of_bonding": 3, "is_polar": true, "nearest_neighbours_Å": {"Cu–S": 2.22, "Ti–S": 2.4, "Sr–S": 2.92}, "neighbours": {"Sr1": "8 S at 2.93 to 3.51 Å", "Sr2": "8 S (7 at 2.92 to 3.13 and 1 at 3.50 Å) [1 more S at 4.15 Å]", "Cu": "4 S (1 at 2.22, 2 at 2.23 and 1 at 2.39 Å) and 2 Ti at 3.17 Å [CuS₄ tetrahedron, angles 101 to 116°]", "Ti": "6 S at 2.40 to 2.52 Å and 2 Cu at 3.17 Å [TiS₆ octahedron, angles 83 to 98°]", "S1": "2 Cu at 2.23 Å (115° apart), 1 Ti at 2.50 Å and 2 Sr at 3.50 and 3.51 Å", "S2": "2 Ti at 2.49 Å (98° apart) and 3 Sr (1 at 3.04 and 2 at 3.06 Å)", "S3": "1 Cu at 2.39 Å, 2 Ti at 2.52 Å and 3 Sr (1 at 3.13 and 2 at 3.23 Å)", "S4": "1 Ti at 2.40 Å and 4 Sr (2 at 2.96 and 2 at 3.00 Å)", "S5": "1 Cu at 2.22 Å and 4 Sr (2 at 2.92 and 2 at 2.93 Å)"}, "shortest_distances_of_other_pairs_Å": {"Sr–Cu": 3.64, "Sr–Sr": 3.76, "Cu–Cu": 3.76, "Ti–Ti": 3.76, "Sr–Ti": 3.83}, "lowest_mixture_of_other_formulas": [{"formula": "SrS", "space_group": "Fm-3m", "share_of_atoms": 0.444, "formation_energy_eV_per_atom": -2.464, "structure_is_from": "the Materials Project"}, {"formula": "CuTi4S8", "space_group": "F-43m", "share_of_atoms": 0.289, "formation_energy_eV_per_atom": -1.427, "structure_is_by_analogy": true}, {"formula": "CuS", "space_group": "R-3m", "share_of_atoms": 0.178, "formation_energy_eV_per_atom": -0.293, "structure_is_from": "our own calculations"}, {"formula": "TiS3", "space_group": "P2_1/m", "share_of_atoms": 0.089, "formation_energy_eV_per_atom": -1.132, "structure_is_from": "the Materials Project"}], "energy_above_that_mixture_meV_per_atom": 67}, "structure": {"cell": {"a": 3.762, "b": 17.19, "c": 11.949}, "sites": [["Sr", "4a", 0, 0.1165, 0], ["Sr", "4a", 0, 0.126, 0.3723], ["Cu", "4a", 0, 0.435, 0.25], ["Ti", "4a", 0, 0.2037, 0.6729], ["S", "4a", 0, 0.0594, 0.6495], ["S", "4a", 0, 0.2914, 0.0361], ["S", "4a", 0, 0.3031, 0.3129], ["S", "4a", 0, 0.3429, 0.6823], ["S", "4a", 0, 0.4991, 0.4113]], "relaxed_in": "r²SCAN", "before_relaxation": {"source": "a calculated one from the Alexandria database", "space_group": "Cmc2_1", "cell": {"a": 3.774, "b": 17.3, "c": 11.965}, "sites": [["Sr", "4a", 0, 0.1177, 0], ["Sr", "4a", 0, 0.1248, 0.3713], ["Cu", "4a", 0, 0.4316, 0.2502], ["Ti", "4a", 0, 0.2018, 0.6719], ["S", "4a", 0, 0.06, 0.6475], ["S", "4a", 0, 0.2919, 0.035], ["S", "4a", 0, 0.3023, 0.3129], ["S", "4a", 0, 0.3418, 0.6819], ["S", "4a", 0, 0.498, 0.4115]]}}, "notes_on_the_results": {"notes": ["Through its 8 S, Sr1 shares faces with 3 Sr, edges with 3 Sr, 2 Cu and 3 Ti, and corners with 4 Sr, 2 Cu and 3 Ti. Through its 8 S, Sr2 shares faces with 3 Sr and 1 Ti, edges with 3 Sr and 2 Ti, and corners with 4 Sr, 5 Cu and 2 Ti. Through its 4 S, Cu shares edges with 2 Sr and 2 Ti, and corners with 7 Sr and 2 Cu (Cu–S–Cu 115°). Through its 6 S, Ti shares a face with 1 Sr, edges with 5 Sr, 2 Cu and 2 Ti, and corners with 5 Sr.", "The formation energy is relative to fcc Sr (ferromagnetic in r²SCAN, unlike the real metal; the moments lower that metal by about 8 meV per Sr atom), fcc Cu, ω-Ti (lower in r²SCAN than its usual form) and orthorhombic S₈.", "The CuS in the mixture lies 8 meV per atom below a measured form, which is in space group P6_3/mmc (COD 9009723).", "No lower state came from starting with parallel or opposed spins."]}, "run_times": {"relaxation_and_ground_state": ["The learned potential PET-MAD, first guess at the structure, which DFT may not use (18 atoms): 9 s on 4 vCPUs (AMD EPYC).", "r²SCAN single point, 2 runs (18 atoms): 22 s (80 k-points, light settings) and 41 s (24 k-points, spin-polarised) on 4 vCPUs (AMD EPYC).", "r²SCAN single point, 9 runs: from 13 s (18 atoms, 80 k-points, spin-polarised, light settings) to 51 s (36 atoms, 40 k-points, spin-polarised, light settings) on 16 vCPUs (AMD EPYC), summing to 4.5 min.", "r²SCAN relaxation (18 atoms, 120 k-points, 7 steps): 29 s on 16 vCPUs (AMD EPYC).", "r²SCAN single point with band energies (18 atoms, 144 k-points, bands at 133 k-points): 30 s on 16 vCPUs (AMD EPYC).", "Together these used 93 vCPU-minutes."]}}